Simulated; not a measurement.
{"formula": "Ta6FeGa2", "space_group": "P-62m", "property": "Bader charges", "method": {"name": "r²SCAN, with Bader's analysis of the density", "program": "our DFT code", "known_error": "In our tests on over 100 crystals, our DFT code's and VASP's mean charges of an element differed by 0.01 e in the median, and by about 0.3 e at most, in perchlorates, where our DFT code's match a calculation with all the electrons."}, "notes": ["A Bader charge is not an oxidation state: in a salt it's usually smaller, and in an alloy it also counts how the atoms share the space.", "Our own script averages the atoms' charges, and gives any maximum of the density on a bond between two like atoms of a non-metal or metalloid to those atoms.", "Electrons between the atoms, as in an electride, count as an atom's unless the density has a maximum there.", "The values leave out spin–orbit coupling.", "The remaining notes are on the crystal's structure and ground state.", "r²SCAN puts the magnetic metals Cr, Fe and Co too low in energy beside many of their compounds, so one that has been made can seem unstable, most of all where that element is among its competing phases."], "caution": "The crystal's structure or ground state is in some doubt; see the notes after the results.", "structure": {"cell": {"a": 7.205, "c": 3.293}, "sites": [["Ta", "3f", 0.407, 0, 0], ["Ta", "3g", 0.7466, 0, 0.5], ["Fe", "1a", 0, 0, 0], ["Ga", "2d", "1/3", "2/3", 0.5]], "relaxed_in": "r²SCAN", "starting_structure": "a calculated one from the Open Quantum Materials Database"}, "values": {"mean_charges_e": {"Ta": 0.62, "Fe": -1.46, "Ga": -1.14}, "mean_basin_volumes_Å3": {"Ta": 16.4, "Fe": 15.1, "Ga": 17.2}}, "ground_state": {"method": "r²SCAN", "program": "our DFT code", "energy_above_hull_meV_per_atom": 30, "magnetic_order": "ferromagnetic", "kind_of_order_is_decided_in_this_method": false}, "notes_on_the_results": {"notes": ["The remaining notes are on the crystal's structure and ground state.", "The magnetic order is undecided, since the lowest states are too close to rank with confidence. DFT often gives a metal weak moments that the real one lacks, so this one's may not be real."]}, "run_times": {"this_property": ["Our DFT code, r²SCAN single point with Bader charges (9 atoms, 720 k-points, spin-polarised): 2.8 min on 4 vCPUs (AMD EPYC)."]}}